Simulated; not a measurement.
{"film": "amorphous In–Zn oxide (In:Zn = 1:1)", "defect": "an oxygen vacancy", "method": "Plane-wave PAW DFT in VASP 6.6.1, with the potentials In_d, Ga_d_GW, Zn, O and H, at 450 eV, in a periodic amorphous cell of about 72 metal atoms, made self-consistent at the one k-point (¼, ¼, ¼). Each run begins with a rough one in PBEsol, which in a charged cell gives a BRMIX warning, as it starts from neutral atoms. Every run is a single point at a structure that r²SCAN relaxed in our DFT code, in a cell that a learned potential had quenched. A defect's structure is a minimum from a search about one site. It needn't be the lowest there, nor its charge the stable one. The cell has one defect for about 100 O, and a uniform background cancels any charge. Its O are matched to the perfect film's by the least movement, which also names any vacant site, and a distance from the defect is from the nearest of that site and its H. r²SCAN and LAK are meta-GGAs, and HSE06 is a screened hybrid. A quadrupole coupling, as NMR sees it, is C_Q = eQV_zz/h, where V_zz is the largest principal value in size of the electric field gradient at the nucleus, with the atoms at rest and no spin. η is that tensor's asymmetry, from 0 to 1, and near 1 the sign of C_Q means little. Q is 2.85783 for ²H, −25.58 for ¹⁷O, 772 for ¹¹⁵In, 107 for ⁷¹Ga and 122 for ⁶⁷Zn, in mb (Pyykkö, Mol. Phys. 116, 1328, 2018), the last good to 8%. The cores are frozen, so their polarisation is left out. The atoms described are any H, any hydroxyl's O, the nearest metal to any H on metal and, where electrons are trapped, the nearby metal or pair of metals whose spheres gain most s electrons in r²SCAN. Beside an H, those must also match the metals that hold the electrons in our DFT code. If that leaves no O or no metal, the most changed one is added, which is that within 4 Å whose 1s level the defect moves most, up or down. In, Ga and Zn count as bonded to O within 2.65, 2.35 and 2.5 Å, and to H within 2.45, 2.2 and 2.25, and H to O within 1.3.", "film's_making": "The film is modelled by 7 cubic, periodic and stoichiometric cells of 162 atoms, with no surface and no hydrogen of their own. A learned potential cooled each from a melt, at 10 K/ps from 1,900 to 700 K, at no pressure. 5 more of this film's cells were dropped for beginning to crystallise. r²SCAN relaxed the cells to zero pressure, though a cube keeps a shear stress of about 1 GPa, and aged them: it put a vacancy (neutral, and +2) or a proton at each O, or a hydride beside each metal atom, relaxed, undid that and relaxed again, and kept any form that was over 0.04 eV lower with no O–O or metal–metal bond. A wider search can still find lower ones. A sputtered or ALD film isn't made so, and its structure may differ.", "known_errors": "Against PySCF's r²SCAN with all electrons in 11 small molecules, the gradients at In, Ga and Zn were on average 10 to 12% too small with the usual potentials, and 2 to 4% with semicore ones, which free the next s and p shells. With either they were about 4% too small at O, and 3% too large at H. In four cells of amorphous InGaZnO₄, semicore potentials raised In's by 10%, Ga's by 9% and Zn's by 4%. No value here is corrected for that. In five defects' cells with the usual potentials, a cutoff of 600 eV or four k-points moved an element's in r²SCAN by under 1% on average. No larger cell was tried, and no second code has repeated a film.", "lab_check": "Against seven measured couplings of Zn, Ga and O in crystalline oxides and hydroxides, r²SCAN's median miss was 20%, which misses our bar of 15%, LAK's 20% and HSE06's 18%. r²SCAN's were 20 to 26% too small at three Ga, 43% at the one Zn, and up to 17% too large at three O. With semicore potentials, which we tried afterwards, its median miss was 18%. We found none at In or H, or in a film.", "series": "Quadrupole couplings: oxygen vacancies in amorphous In–Zn oxide (In:Zn = 1:1)", "cell": {"name": "cell 4, site 109", "atoms_with_no_defect": "In36 Zn36 O90", "side_Å": 12.76, "film's_density_g/cm³": 6.32}, "charge": "0", "metals_about_the_vacant_site_in_the_perfect_film": "In4", "atoms_within_4_Å_of_the_defect_or_described_below,_by_their_numbers_in_this_cell,_xyz_in_Å": "the vacant site: 0.00 0.00 0.00; In 32: 1.47 -0.78 0.17; In 20: 0.15 2.14 -0.17; In 2: -0.82 -0.22 2.13; O 126: -2.27 -0.86 0.82; O 121: -1.76 1.55 -1.06; In 3: -2.14 -0.48 -1.46; O 156: 0.03 1.70 2.09; O 88: -0.50 -0.19 -2.82; O 82: 2.24 -0.77 -1.79; Zn 71: 1.24 0.65 -2.80; O 147: 2.78 0.36 1.64; O 97: 0.26 -1.98 2.76; O 86: 0.65 2.57 -2.33; O 145: -2.30 -2.54 -1.21; O 89: 2.46 -2.41 1.37; O 110: 1.86 3.23 0.56; O 154: 0.96 -3.64 -0.63; Zn 42: 1.90 1.69 3.06", "about_this_form": ["In r²SCAN this form's highest filled level lies 0.3 to 0.7 eV under the conduction edge. ", "The film doesn't go back once this defect is undone, so its changes include a lasting rearrangement."], "nuclei": [{"nucleus": "¹⁷O of atom 154", "is": "the most changed O within 4 Å", "neighbours_(and_how_many_O_each_metal_has)": "Zn at 1.85 Å (4 O), In at 2.13 Å (6 O), In at 2.19 Å (6 O)", "from_the_defect_Å": 3.82, "in_the_perfect_film": "Zn at 1.90 Å (4 O), In at 2.23 Å (6 O), In at 2.31 Å (5 O), In at 2.32 Å (6 O)", "moved_from_there_Å": 0.29, "in_the_perfect_film_in_r²SCAN": {"C_Q_MHz": -2.69, "η": 0.47}, "C_Q_MHz": {"r²SCAN": 2.38, "LAK": 2.22, "HSE06": 2.51}, "η": {"r²SCAN": 0.42, "LAK": 0.4, "HSE06": 0.45}}, {"nucleus": "¹¹⁵In of atom 32", "is": "a metal with a share of the trapped electrons", "neighbours": "O at 2.11, 2.26 and 2.28 Å; nearest metal In at 3.06 Å", "from_the_defect_Å": 1.67, "in_the_perfect_film": "O at 2.06, 2.09, 2.18, 2.30 and 2.31 Å; nearest metal Zn at 2.93 Å", "moved_from_there_Å": 0.52, "s_electrons_gained_in_r²SCAN": 0.2, "in_the_perfect_film_in_r²SCAN": {"C_Q_MHz": 201, "η": 0.79}, "C_Q_MHz": {"r²SCAN": 268, "LAK": 276, "HSE06": 287}, "η": {"r²SCAN": 0.46, "LAK": 0.53, "HSE06": 0.49}}], "other_atoms_within_4_Å": {"columns": "the atom (and its neighbours), its distance from the defect in Å, C_Q in MHz in the perfect film in r²SCAN, the same here in r²SCAN, LAK and HSE06, and η here in r²SCAN", "rows": ["In 20 (5 O) 2.16 -188 -120 119 -130 0.94", "In 2 (4 O, was 5 O) 2.29 180 156 153 167 0.69", "O 126 (In3Zn) 2.56 2.88 2.79 2.64 2.97 0.72", "O 121 (In3) 2.57 3.05 4.93 4.65 5.15 0.12", "In 3 (6 O) 2.64 -258 -255 -254 -267 0.81", "O 156 (In2Zn2) 2.69 -2.56 -2.58 -2.43 2.74 1.00", "O 88 (In2Zn) 2.87 3.95 4.87 4.49 5.12 0.18", "O 82 (InZn3) 2.97 3.20 3.04 2.89 3.15 0.62", "Zn 71 (4 O) 3.13 16.4 15.8 16.1 16.1 0.16", "O 147 (In3Zn2) 3.25 -1.72 1.06 1.06 -1.23 0.96", "O 97 (In3Zn) 3.41 2.47 2.88 2.71 3.06 0.26", "O 86 (In3Zn) 3.53 -2.04 -2.22 -2.08 -2.31 0.09", "O 145 (In3Zn) 3.63 2.81 2.36 2.19 2.49 0.58", "O 89 (In3Zn) 3.71 -2.38 -1.74 -1.70 -1.80 0.82", "O 110 (In3) 3.77 5.42 5.47 5.06 5.80 0.26", "Zn 42 (4 O) 3.98 27.1 18.7 19.1 19.1 0.66"]}, "run_times": ["r²SCAN ground state, with core levels and field gradients, in VASP, 2 runs (161 to 162 atoms): 439 to 468 s each on 16 vCPUs (Intel Xeon).", "LAK ground state, with core levels and field gradients, in VASP (161 atoms): 545 s on 16 vCPUs (Intel Xeon).", "HSE06 ground state, with core levels and field gradients, in VASP (161 atoms): 2,479 s on 16 vCPUs (AMD EPYC)."]}